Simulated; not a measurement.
{"formula": "Ta4Mn2Si5", "space_group": "Ibam", "property": "Bader charges", "method": {"name": "r²SCAN, with Bader's analysis of the density", "program": "our DFT code", "known_error": "In our tests on over 100 crystals, our DFT code's and VASP's mean charges of an element differed by 0.01 e in the median, and by about 0.3 e at most, in perchlorates, where our DFT code's match a calculation with all the electrons."}, "notes": ["Sites are numbered by element in the order of the structure's list, and are given only where an element's atoms differ by 0.05 e or more.", "A Bader charge is not an oxidation state: in a salt it's usually smaller, and in an alloy it also counts how the atoms share the space.", "Our own script averages the atoms' charges, and gives any maximum of the density on a bond between two like atoms of a non-metal or metalloid to those atoms.", "Electrons between the atoms, as in an electride, count as an atom's unless the density has a maximum there.", "The values leave out spin–orbit coupling.", "The remaining notes are on the crystal's structure and ground state.", "r²SCAN can give a metal moments that are too large, or that the real one lacks, and can choose the wrong order."], "values": {"mean_charges_e": {"Ta": 0.92, "Mn": 0.31, "Si": -0.85}, "charges_of_unlike_sites_e": {"Ta1": 0.98, "Ta2": 0.85, "Si1": -1.11, "Si2": -0.71, "Si3": -0.87}, "mean_basin_volumes_Å3": {"Ta": 14.3, "Mn": 11.0, "Si": 15.5}}, "structure": {"cell": {"a": 7.887, "b": 16.078, "c": 4.955}, "sites": [["Ta", "8j", 0.1113, 0.1415, 0], ["Ta", "8j", 0.2443, 0.4366, 0], ["Mn", "8g", 0, 0.3055, 0.25], ["Si", "4a", 0, 0, 0.25], ["Si", "8j", 0.0816, 0.5707, 0], ["Si", "8j", 0.2051, 0.7818, 0]], "relaxed_in": "r²SCAN", "starting_structure": "a calculated one from the Alexandria database"}, "ground_state": {"method": "r²SCAN", "program": "our DFT code", "energy_above_hull_meV_per_atom": 44, "magnetic_order": "antiferromagnetic"}, "run_times": {"this_property": ["Our DFT code, r²SCAN single point with Bader charges (22 atoms, 320 k-points, spin-polarised): 2.7 min on 16 vCPUs (Intel Xeon)."]}}